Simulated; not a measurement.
{"formula": "CoCr2O4", "space_group": "Fd-3m", "property": "the electronic and static permittivities, Born charges and optical vibrations at Γ", "method": {"name": "the dielectric response, starting from the crystal as relaxed in r²SCAN+D4", "program": "our DFT code", "run_in": "r²SCAN+D4, with HSE06's ε∞", "as_run": ["Our DFT code calculated the vibrations at Γ and the Born charges in r²SCAN+D4, from the forces and the Berry phases with atoms moved, for the relaxed crystal, in its magnetic order. Perturbation theory here doesn't take that functional with spin, so the electronic permittivity is HSE06's, on the same structure. In our tests HSE06's electronic permittivity was 5% below the measured one in MnO, and 7 to 25% below PBEsol+U's in four oxides."], "by_quantity": ["birefringence: HSE06, on the structure from r²SCAN+D4, of the electrons alone, at long wavelengths; in size", "electronic permittivity: HSE06, on the structure from r²SCAN+D4", "refractive index: HSE06, on the structure from r²SCAN+D4, of the electrons alone, at long wavelengths"], "in_general": "Perturbation theory gives the electronic permittivity and, except in most magnets, the Born charges. Where it can't take the ground state's functional, another stands in. Harmonic vibrations give the ions' part. Against measurements, r²SCAN's electronic permittivity was typically 5% off (HSE06's 2%), at worst 31% high or 66% low, and the top frequency 3%. Across 120 crystals, r²SCAN's static permittivity was typically 4% off below 20, and 21% above. Our DFT code gives the electrons' response and force constants. A repeat uses VASP. Our own scripts take slopes where runs give only forces or Berry phases, impose symmetry and sum rules, find the modes, and apply Gonze and Lee's formulas."}, "notes": ["Our DFT code calculated the vibrations at Γ and the Born charges in r²SCAN+D4, from the forces and the Berry phases with atoms moved, for the relaxed crystal, in its magnetic order. Perturbation theory here doesn't take that functional with spin, so the electronic permittivity is HSE06's, on the same structure. In our tests HSE06's electronic permittivity was 5% below the measured one in MnO, and 7 to 25% below PBEsol+U's in four oxides."], "values": {"electronic_permittivity": "4.74 (in HSE06, on the structure from r²SCAN+D4)", "static_permittivity": 10.4, "refractive_index": "2.177 (in HSE06, on the structure from r²SCAN+D4)", "birefringence": "0 (in HSE06, on the structure from r²SCAN+D4)", "lowest_optical_vibration_at_Γ_in_cm⁻¹": "196 (in r²SCAN+D4)", "highest_vibration_at_Γ_without_the_longitudinal_shift_in_cm⁻¹": "677 (in r²SCAN+D4)", "highest_vibration_at_Γ_with_the_longitudinal_shift_in_cm⁻¹": 718}, "structure": {"origin_choice": 2, "cell": {"a": 8.292}, "sites": [["Co", "8a", 0.125, 0.125, 0.125], ["Cr", "16d", 0.5, 0.5, 0.5], ["O", "32e", 0.2613, 0.2613, 0.2613]], "relaxed_in": "r²SCAN+D4", "starting_structure": "a measured one from the Crystallography Open Database"}, "notes_on_the_results": {"notes": ["Electronic permittivity ε∞, with the ions held: 4.74. Well below the gap and above the vibrations, the mean gives a refractive index of 2.177.", "Born charges in e, as means over directions: Co +2.40, Cr +3.26 (principal values +2.80, +2.80 and +4.18), O −2.23.", "Static permittivity, with the ions free and the cell held: 10.4. Of the 5.68 that the ions add to the mean, 4.02 comes from the vibration at 473 cm⁻¹ (kinetic energy 66% O and 34% Cr), 0.71 from that at 590 cm⁻¹ (81% O and 18% Cr) and 0.68 from that at 210 cm⁻¹ (60% Co, 27% Cr and 13% O). The polar vibrations' mean frequency, weighted by what each adds and taken over inverse squares, is 391 cm⁻¹.", "Optical vibrations at Γ, without the longitudinal shift, in cm⁻¹: 196 (×3), 199 (×3), 210* (×3), 324 (×2), 395* (×3), 431 (×3), 450 (×3), 457 (×2), 473* (×3), 489 (×2), 503, 510 (×3), 590* (×3), 599 (×3), 648, 677. Those marked * are infrared-active. The lowest one's kinetic energy is 94% Co, and the highest one's 100% O. With the field that a long polar wave brings, the highest frequency in any direction is 718 cm⁻¹, and that vibration's kinetic energy is 72% O and 25% Cr.", "For comparison, the crystal was relaxed again and calculated wholly in PBEsol, with a U of 3.32 eV on Co and 2.8 eV on Cr, without dispersion forces. Its volume there is 1.1% larger. That gives a mean electronic permittivity of 6.08 and a static one of 11.2, with the lowest vibration at 192 cm⁻¹."]}, "run_times": {"this_calculation": ["Our DFT code, r²SCAN+D4 finite-difference Γ-point phonons with their ground state (14 atoms, 5×5×5 k-mesh, spin-polarised): 98 s on 16 vCPUs (Intel Xeon).", "Our DFT code, r²SCAN+D4 single point with Berry-phase polarisation, 5 runs (14 atoms, 5×5×5 k-mesh, spin-polarised): 25 s to 4.6 min each on 4 vCPUs (AMD EPYC), summing to 12 min.", "Our DFT code, HSE06 single point (14 atoms, 3×3×3 k-mesh, spin-polarised): 36 s on 16 vCPUs (Intel Xeon).", "Our DFT code, HSE06 DFPT permittivity and Born charges with their ground state (14 atoms, 3×3×3 k-mesh, spin-polarised): 96 s on 16 vCPUs (AMD EPYC).", "Our DFT code, PBEsol+U single point, 5 runs (14 atoms, spin-polarised): from 4 s (4×4×4 k-mesh, light settings) to 23 s (7×7×7 k-mesh) on 4 vCPUs, summing to 59 s.", "Our DFT code, PBEsol+U search for the lowest filling of the orbitals, 2 runs (14 atoms, 16 k-points, spin-polarised, light settings): 3 to 13 s each on 4 vCPUs (AMD EPYC).", "Our DFT code, PBEsol+U relaxation (14 atoms, 4×4×4 k-mesh, spin-polarised, 4 steps): 37 s on 4 vCPUs (AMD EPYC).", "Our DFT code, PBEsol+U single point with band energies, 4 runs (14 atoms, 7×7×7 k-mesh, spin-polarised): from 13 s (bands at 15 k-points) to 18 s (bands at 34 k-points) on 4 vCPUs (AMD EPYC), summing to 62 s.", "Our DFT code, PBEsol+U DFPT Γ-point phonons, permittivity and Born charges with their ground state (14 atoms, 5×5×5 k-mesh, spin-polarised): 1.8 min on 16 vCPUs (AMD EPYC).", "Together these used 2.5 vCPU-hours."]}}